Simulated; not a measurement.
{"formula": "PrLuO3", "space_group": "Pnma", "property": "infrared spectrum", "method": {"name": "r²SCAN, from the harmonic vibrations at Γ and the Born charges", "program": "our DFT code", "known_error": "In our tests of r²SCAN on 200 measured infrared and Raman lines of 41 crystals, half of the frequencies were within 1.6% and nine in ten within 7%, soft ones worst, but no intensity was compared with a measurement; none of those tests used our PAW files with 4f in the core."}, "notes": ["By symmetry, the optical modes are 7Ag + 5B1g + 7B2g + 5B3g, seen in Raman spectra alone; 9B1u + 7B2u + 9B3u, seen in infrared spectra alone; and 8Au, seen in neither.", "Only a few kinds of bond are examined in naming a mode's motion, so it may also stretch others.", "The lines are at their harmonic, transverse frequencies. Stability away from Γ wasn't calculated. Intensities are areas, averaged over directions and for a mole of the formula as it's written. A relative one has the largest as 100, and is null where symmetry forbids the line. Brackets give the direction of the field that is absorbed. Only the main shares of the kinetic energy are given.", "The remaining notes are on the crystal's structure and ground state.", "Pr is calculated as trivalent, with its 4f electrons held in the core, so their moment and levels are left out. Its PAW file is pslibrary's, regenerated with an added f projector that was set by agreement with VASP.", "Pr's filled 4f level can really lie above the anions' bands, and narrow the gap greatly.", "The gap in r²SCAN is usually too narrow, unless a real 4f level lies inside it."], "caution": "Some of these results are doubtful; see the notes after them.", "structure": {"cell": {"a": 6.007, "b": 8.342, "c": 5.759}, "sites": [["Pr", "4c", 0.0555, 0.25, 0.482], ["Lu", "4a", 0, 0, 0], ["O", "4c", 0.4463, 0.25, 0.6249], ["O", "8d", 0.1967, 0.5664, 0.6943]], "relaxed_in": "r²SCAN", "starting_structure": "a calculated one from the Materials Project"}, "values": {"infrared_active_lines": 25, "strongest_line_cm-1": 357, "its_intensity_km_per_mol": 707, "total_intensity_km_per_mol": 4372, "highest_polar_longitudinal_frequency_cm-1": 609, "lines": [{"frequency_cm-1": 69, "symmetry": "Au", "relative_intensity": null, "raman_active": false, "kinetic_energy": "Lu 43%, Pr 31%, O 26%"}, {"frequency_cm-1": 79, "symmetry": "B3u (∥ a)", "relative_intensity": 2, "raman_active": false, "kinetic_energy": "Pr 50%, Lu 44%"}, {"frequency_cm-1": 89, "symmetry": "B2u (∥ b)", "relative_intensity": 15, "raman_active": false, "kinetic_energy": "Lu 61%, O 33%"}, {"frequency_cm-1": 90, "symmetry": "B1u (∥ c)", "relative_intensity": 1, "raman_active": false, "kinetic_energy": "Pr 51%, Lu 46%"}, {"frequency_cm-1": 106, "symmetry": "B3g", "relative_intensity": null, "raman_active": true, "kinetic_energy": "Pr 84%, O 16%"}, {"frequency_cm-1": 107, "symmetry": "Au", "relative_intensity": null, "raman_active": false, "kinetic_energy": "Lu 81%, Pr 18%"}, {"frequency_cm-1": 110, "symmetry": "B1g", "relative_intensity": null, "raman_active": true, "kinetic_energy": "Pr 61%, O 39%"}, {"frequency_cm-1": 111, "symmetry": "Ag", "relative_intensity": null, "raman_active": true, "kinetic_energy": "Pr 95%"}, {"frequency_cm-1": 116, "symmetry": "B2u (∥ b)", "relative_intensity": 12, "raman_active": false, "kinetic_energy": "Lu 49%, Pr 36%, O 15%"}, {"frequency_cm-1": 116, "symmetry": "B2g", "relative_intensity": null, "raman_active": true, "kinetic_energy": "Pr 97%"}, {"frequency_cm-1": 117, "symmetry": "Ag", "relative_intensity": null, "raman_active": true, "kinetic_energy": "Pr 69%, O 31%"}, {"frequency_cm-1": 125, "symmetry": "Au", "relative_intensity": null, "raman_active": false, "kinetic_energy": "Lu 54%, Pr 43%"}, {"frequency_cm-1": 133, "symmetry": "B1u (∥ c)", "relative_intensity": 24, "raman_active": false, "kinetic_energy": "Pr 45%, Lu 33%, O 22%"}, {"frequency_cm-1": 143, "symmetry": "B3u (∥ a)", "relative_intensity": 0, "raman_active": false, "kinetic_energy": "Lu 72%, Pr 22%"}, {"frequency_cm-1": 145, "symmetry": "B3u (∥ a)", "relative_intensity": 12, "raman_active": false, "kinetic_energy": "Lu 51%, Pr 33%, O 16%"}, {"frequency_cm-1": 156, "symmetry": "B1u (∥ c)", "relative_intensity": 5, "raman_active": false, "kinetic_energy": "Lu 90%"}, {"frequency_cm-1": 157, "symmetry": "B2g", "relative_intensity": null, "raman_active": true, "kinetic_energy": "Pr 97%"}, {"frequency_cm-1": 162, "symmetry": "Au", "relative_intensity": null, "raman_active": false, "kinetic_energy": "Lu 53%, O 46%"}, {"frequency_cm-1": 165, "symmetry": "B2u (∥ b)", "relative_intensity": 23, "raman_active": false, "kinetic_energy": "Lu 76%, O 24%"}, {"frequency_cm-1": 182, "symmetry": "Au", "relative_intensity": null, "raman_active": false, "kinetic_energy": "Lu 62%, O 32%"}, {"frequency_cm-1": 188, "symmetry": "B1g", "relative_intensity": null, "raman_active": true, "kinetic_energy": "O 71%, Pr 29%"}, {"frequency_cm-1": 200, "symmetry": "B2u (∥ b)", "relative_intensity": 22, "raman_active": false, "kinetic_energy": "Lu 60%, O 26%"}, {"frequency_cm-1": 202, "symmetry": "B1u (∥ c)", "relative_intensity": 54, "raman_active": false, "kinetic_energy": "O 58%, Lu 32%"}, {"frequency_cm-1": 212, "symmetry": "B3u (∥ a)", "relative_intensity": 16, "raman_active": false, "kinetic_energy": "Lu 44%, O 30%, Pr 25%"}, {"frequency_cm-1": 227, "symmetry": "Ag", "relative_intensity": null, "raman_active": true, "kinetic_energy": "O 66%, Pr 34%"}, {"frequency_cm-1": 229, "symmetry": "B1u (∥ c)", "relative_intensity": 19, "raman_active": false, "kinetic_energy": "Pr 43%, Lu 42%"}, {"frequency_cm-1": 243, "symmetry": "B3u (∥ a)", "relative_intensity": 96, "raman_active": false, "kinetic_energy": "O 64%, Lu 19%, Pr 18%"}, {"frequency_cm-1": 262, "symmetry": "B3u (∥ a)", "relative_intensity": 9, "raman_active": false, "kinetic_energy": "O 77%"}, {"frequency_cm-1": 268, "symmetry": "B3g", "relative_intensity": null, "raman_active": true, "kinetic_energy": "O 85%, Pr 15%"}, {"frequency_cm-1": 271, "symmetry": "B2g", "relative_intensity": null, "raman_active": true, "kinetic_energy": "O 97%"}, {"frequency_cm-1": 290, "symmetry": "Ag", "relative_intensity": null, "raman_active": true, "kinetic_energy": "O 99%"}, {"frequency_cm-1": 309, "symmetry": "B1u (∥ c)", "relative_intensity": 3, "raman_active": false, "kinetic_energy": "O 96%"}, {"frequency_cm-1": 326, "symmetry": "Au", "relative_intensity": null, "raman_active": false, "kinetic_energy": "O 94%"}, {"frequency_cm-1": 331, "symmetry": "B2u (∥ b)", "relative_intensity": 93, "raman_active": false, "kinetic_energy": "O 92%", "motion": "stretches Lu–O"}, {"frequency_cm-1": 334, "symmetry": "B2g", "relative_intensity": null, "raman_active": true, "kinetic_energy": "O 99%"}, {"frequency_cm-1": 357, "symmetry": "B1u (∥ c)", "relative_intensity": 100, "raman_active": false, "kinetic_energy": "O 93%"}, {"frequency_cm-1": 372, "symmetry": "B1g", "relative_intensity": null, "raman_active": true, "kinetic_energy": "O 93%"}, {"frequency_cm-1": 375, "symmetry": "B3u (∥ a)", "relative_intensity": 34, "raman_active": false, "kinetic_energy": "O 96%"}, {"frequency_cm-1": 397, "symmetry": "Ag", "relative_intensity": null, "raman_active": true, "kinetic_energy": "O 99%"}, {"frequency_cm-1": 411, "symmetry": "Au", "relative_intensity": null, "raman_active": false, "kinetic_energy": "O 98%", "motion": "stretches Lu–O"}, {"frequency_cm-1": 417, "symmetry": "B3g", "relative_intensity": null, "raman_active": true, "kinetic_energy": "O 100%"}, {"frequency_cm-1": 419, "symmetry": "B2g", "relative_intensity": null, "raman_active": true, "kinetic_energy": "O 99%"}, {"frequency_cm-1": 427, "symmetry": "Ag", "relative_intensity": null, "raman_active": true, "kinetic_energy": "O 100%"}, {"frequency_cm-1": 439, "symmetry": "B2u (∥ b)", "relative_intensity": 13, "raman_active": false, "kinetic_energy": "O 99%", "motion": "stretches Lu–O"}, {"frequency_cm-1": 448, "symmetry": "B2u (∥ b)", "relative_intensity": 3, "raman_active": false, "kinetic_energy": "O 97%", "motion": "stretches Lu–O"}, {"frequency_cm-1": 458, "symmetry": "B1u (∥ c)", "relative_intensity": 0, "raman_active": false, "kinetic_energy": "O 99%", "motion": "stretches Lu–O"}, {"frequency_cm-1": 461, "symmetry": "B3u (∥ a)", "relative_intensity": 35, "raman_active": false, "kinetic_energy": "O 98%", "motion": "stretches Lu–O"}, {"frequency_cm-1": 474, "symmetry": "Au", "relative_intensity": null, "raman_active": false, "kinetic_energy": "O 98%", "motion": "stretches Lu–O"}, {"frequency_cm-1": 477, "symmetry": "B3g", "relative_intensity": null, "raman_active": true, "kinetic_energy": "O 100%", "motion": "stretches Lu–O"}, {"frequency_cm-1": 479, "symmetry": "B3u (∥ a)", "relative_intensity": 13, "raman_active": false, "kinetic_energy": "O 94%"}, {"frequency_cm-1": 502, "symmetry": "B1u (∥ c)", "relative_intensity": 14, "raman_active": false, "kinetic_energy": "O 98%", "motion": "stretches Lu–O"}, {"frequency_cm-1": 502, "symmetry": "B2g", "relative_intensity": null, "raman_active": true, "kinetic_energy": "O 100%"}, {"frequency_cm-1": 505, "symmetry": "B1g", "relative_intensity": null, "raman_active": true, "kinetic_energy": "O 100%", "motion": "stretches Lu–O"}, {"frequency_cm-1": 511, "symmetry": "Ag", "relative_intensity": null, "raman_active": true, "kinetic_energy": "O 100%", "motion": "stretches Lu–O"}, {"frequency_cm-1": 581, "symmetry": "B1g", "relative_intensity": null, "raman_active": true, "kinetic_energy": "O 97%", "motion": "stretches Lu–O"}, {"frequency_cm-1": 637, "symmetry": "B2g", "relative_intensity": null, "raman_active": true, "kinetic_energy": "O 100%", "motion": "stretches Lu–O"}, {"frequency_cm-1": 639, "symmetry": "B3g", "relative_intensity": null, "raman_active": true, "kinetic_energy": "O 100%", "motion": "stretches Lu–O"}]}, "ground_state": {"method": "r²SCAN", "program": "our DFT code", "energy_above_hull_meV_per_atom": 0, "magnetic_order_without_4f_moments": "none"}, "notes_on_the_results": {"notes": ["The second strongest line, at 243 cm⁻¹, is 96% as strong as the strongest, so a small error could make them change places.", "The Born charges, as means over directions and each element's atoms, are 3.99 for Pr, 3.80 for Lu and −2.60 for O. A line's dipole needn't follow from the mean Born charges, since their principal values run from −3.11 to −1.97 for O."]}, "run_times": {"this_property": ["Our DFT code, r²SCAN DFPT Γ-point phonons, permittivity and Born charges with their ground state (20 atoms, 36 k-points, 144-point k-mesh for the field's response in a reduced basis): 8.5 min on 16 vCPUs (AMD EPYC)."]}}